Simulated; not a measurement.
{"formula": "Mn6GaGe", "space_group": "P-6m2", "property": "electric field gradients and quadrupole couplings", "method": {"name": "r²SCAN", "program": "dft", "known_error": "In our tests on 74 crystals, none a known magnet or with a U, 83 quadrupole couplings lay typically 10% from the measured ones, but small ones can be far off, and in four salts with nearly degenerate d orbitals Fe's Mössbauer splittings were mostly 1.6 to 3 times too large."}, "notes": ["The gradients are for atoms at rest. Vzz is the tensor's principal value of largest size. A coupling is the size of eQVzz/h, for the isotope's tabulated quadrupole moment Q (Stone, IAEA, INDC(NDS)-0833, 2021). A site's number counts its element's sites in the structure's order.", "The remaining notes are on the crystal's structure and ground state.", "r²SCAN can give a metal moments that are too large, or that the real one lacks, and can choose the wrong order.", "r²SCAN's large moments on Mn made several metals' volumes over 5% too large in our tests."], "caution": "Some of these results are doubtful; see the notes after them.", "structure": {"cell": {"a": 5.385, "c": 4.401}, "sites": [["Mn", "3j", 0.5006, 0.4994, 0], ["Mn", "3k", 0.8337, 0.1663, 0.5], ["Ga", "1a", 0, 0, 0], ["Ge", "1d", "1/3", "2/3", 0.5]], "relaxed_in": "r²SCAN", "starting_structure": "a calculated one from the Materials Project"}, "values": {"sites": {"Mn1": {"Vzz_1e21_V_per_m2": -4.0, "asymmetry": 0.18, "isotope": "55Mn", "quadrupole_coupling_size_MHz": 31.9, "highest_NQR_line_MHz": 9.5}, "Mn2": {"Vzz_1e21_V_per_m2": -4.12, "asymmetry": 0.15, "isotope": "55Mn", "quadrupole_coupling_size_MHz": 32.8, "highest_NQR_line_MHz": 9.81}, "Ga": {"Vzz_1e21_V_per_m2": -0.63, "asymmetry": 0.16, "Vzz_axis": "along c", "isotope": "69Ga", "quadrupole_coupling_size_MHz": 2.61, "highest_NQR_line_MHz": 1.31}, "Ge": {"Vzz_1e21_V_per_m2": 1.47, "asymmetry": 0.38, "isotope": "73Ge", "quadrupole_coupling_size_MHz": 6.98, "highest_NQR_line_MHz": 1.15}}}, "ground_state": {"method": "r²SCAN", "program": "dft", "energy_above_hull_meV_per_atom": 31, "magnetic_order": "ferrimagnetic"}, "notes_on_the_results": {"notes": ["By Löwdin's projections, Ga's p orbital along the axis of Vzz holds 1.07 electrons, and the two across it 1.03 each on average. These counts move charge from anions to cations, so they compare only between sites with like neighbours, and to about 0.03 electron. In our tests an imbalance of under 0.2 electron followed the gradient poorly.", "At Mn1, Mn2 and Ge, a coarser mesh of k-points may change the gradient by up to a quarter, or by 0.04 × 10²¹ V/m² where it is small.", "The gradients are those of the magnetic state, whose order, uneven filling of the orbitals or slight distortion can give a site a gradient or an asymmetry that the structure's symmetry forbids. Where it makes a site's atoms differ, the largest is given. Vzz runs from −4.00 to +1.81 at Mn1 and from −4.12 to −0.82 at Mn2. An NQR line leaves out the hyperfine field of that order, which would split it.", "The remaining notes are on the crystal's structure and ground state.", "A non-collinear magnetic order, of which none was calculated, is likely to be lower.", "In its magnetic order, a distortion strains the crystal by up to 0.5% and shifts atoms by up to 0.09 Å, which is averaged out in the structure that is given."]}, "run_times": {"this_property": ["r²SCAN single point with electric field gradients, 2 runs (8 atoms, spin-polarised): 98 s (1,728 k-points) and 3.0 min (3,510 k-points) on 16 vCPUs (AMD EPYC).", "r²SCAN single point (8 atoms, 1,100 k-points, spin-polarised): 94 s on 16 vCPUs (AMD EPYC).", "Together these used 1.7 vCPU-hours."]}}